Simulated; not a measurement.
{"formula": "Gd2GeB2O8", "space_group": "Pbcn", "property": "lattice thermal conductivity", "of": {"temperature_K": 600}, "method": {"name": "the phonons' Boltzmann equation with three-phonon, four-phonon and isotope scattering but none by spins, and wave-like tunnelling between branches, on forces from r²SCAN", "program": "The DFT code, phono3py 4.13 and FourPhonon 1.3, with our own scripts for the force constants", "known_error": "In our test of r²SCAN near 300 K on 44 crystals that are bonded in three dimensions, it lay typically 13% above single crystals' measured values and 50% above polycrystals', and one in ten was off by a factor of 2. None of those was a metal or a magnet, or held hydrogen."}, "notes": ["The conductivity is a mean over directions, for the perfect lattice as it is at 0 K, whether or not that survives to this temperature.", "The force constants were fitted to the forces in 36 randomly displaced supercells, with Born charges found by perturbation theory with PBEsol, on the crystal as relaxed in that.", "The forces are those of the antiferromagnetic state that was calculated, at 0 K. Heat that the spins carry is left out, and so is their scattering of phonons. That scattering would lower the lattice's part, above all where the spins are disordered. In our test at 300 K, MnF₂, MnO and MnTe, and NiO and Fe₂O₃ with a U, came out at 0.7 to 1.4 times their measured conductivities, but Cr₂O₃ at 3.4 times.", "The strongest bonds set the cubic forces' share, which says little of a loosely held atom.", "The carriers' medians are weighted by the heat that each mode carries, and that of the free path needn't be the product of the other two. These medians follow whichever modes still carry the heat, so more scattering can raise them.", "Branches are counted from the lowest at each wavevector.", "The phonons' mesh has 81 wavevectors, and a listed mode's share of the heat is that of all its equivalent wavevectors together. The modes nearest Γ also stand for the longer waves that the mesh misses, so their shares, and those of the lowest frequencies, depend on the mesh.", "Tunnelling between branches is in the conductivity, and is left out of the shares of the heat and of the medians.", "The heat capacity and the diffusivity too are the vibrations' alone.", "Wavevectors q are in the reciprocal axes of the conventional cell.", "The remaining notes are on the crystal's structure and ground state.", "The gap in r²SCAN is typically 20 to 30% too narrow, by our tests.", "r²SCAN can choose the wrong magnetic order, or give one to a crystal that really has none."], "caution": "The crystal's structure or ground state is in some doubt; see the notes after the results.", "structure": {"cell": {"a": 13.518, "b": 4.421, "c": 9.337}, "sites": [["Gd", "8d", 0.1401, 0.0414, 0.0257], ["Ge", "4c", 0, 0.5748, 0.25], ["B", "8d", 0.2003, 0.4692, 0.2965], ["O", "8d", 0.0045, 0.2033, 0.9019], ["O", "8d", 0.1067, 0.343, 0.2327], ["O", "8d", 0.1922, 0.4622, 0.45], ["O", "8d", 0.2159, 0.2178, 0.7413]], "relaxed_in": "r²SCAN", "starting_structure": "a measured one from the Crystallography Open Database"}, "values": {"conductivity_W_per_m_K": 3.2, "conductivity_by_axis_W_per_m_K": {"a": 3.7, "b": 3.7, "c": 2.3}, "isotopically_pure_conductivity_W_per_m_K": 3.3, "conductivity_in_100_nm_grains_W_per_m_K": 2.6, "conductivity_by_axis_within_one_100_nm_grain_W_per_m_K": {"a": 2.7, "b": 3.1, "c": 1.9}, "frequency_below_which_heat_is_carried_in_100_nm_grains_cm-1": {"50%": 75, "90%": 493}, "percent_of_heat_by_the_lowest_three_branches_in_100_nm_grains": 41, "lattice_thermal_diffusivity_mm2_per_s": 0.97, "isochoric_heat_capacity_MJ_per_m3_K": 3.35, "heat_carriers": {"median_free_path_nm": 23, "median_speed_km_per_s": 2.7, "median_lifetime_ps": 8.0, "percent_of_heat_capacity_that_carries_half_the_heat": 0.51}, "frequency_below_which_heat_is_carried_cm-1": {"50%": 59, "90%": 417}, "percent_of_heat_by_frequency_cm-1": {"0 to 100": 71, "100 to 200": 12, "200 to 300": 6, "300 to 400": 2, "400 to 500": 3, "500 to 600": 1, "600 to 700": 1, "over 700": 5}, "percent_of_heat_by_branch": {"1": 21, "2": 21, "3": 8, "4": 4, "5": 10, "6": 1, "7 to 156": 35}, "modes_that_carry_the_most_heat": [{"branch": 2, "at": "q = (1/3, 0, 0)", "equivalent_wavevectors": 2, "frequency_cm-1": 30, "speed_km_per_s": 3.6, "lifetime_ps": 40, "percent_of_heat": 5.8}, {"branch": 5, "at": "q = (1/3, 0, 0)", "equivalent_wavevectors": 2, "frequency_cm-1": 59, "speed_km_per_s": 5.3, "lifetime_ps": 17, "percent_of_heat": 5.6}, {"branch": 1, "at": "q = (1/3, 0, 0)", "equivalent_wavevectors": 2, "frequency_cm-1": 27, "speed_km_per_s": 3.1, "lifetime_ps": 35, "percent_of_heat": 3.8}, {"branch": 3, "at": "q = (0, 1/9, 0)", "equivalent_wavevectors": 2, "frequency_cm-1": 51, "speed_km_per_s": 5.5, "lifetime_ps": 11, "percent_of_heat": 3.6}, {"branch": 1, "at": "q = (0, 0, 1/3)", "equivalent_wavevectors": 2, "frequency_cm-1": 37, "speed_km_per_s": 3.0, "lifetime_ps": 20, "percent_of_heat": 3.3}, {"branch": 2, "at": "q = (0, 1/9, 0)", "equivalent_wavevectors": 2, "frequency_cm-1": 30, "speed_km_per_s": 3.1, "lifetime_ps": 28, "percent_of_heat": 2.9}, {"branch": 2, "at": "q = (1/3, 1/9, 0)", "equivalent_wavevectors": 4, "frequency_cm-1": 40, "speed_km_per_s": 3.0, "lifetime_ps": 16, "percent_of_heat": 2.8}, {"branch": 1, "at": "q = (1/3, 0, 1/3)", "equivalent_wavevectors": 4, "frequency_cm-1": 46, "speed_km_per_s": 2.7, "lifetime_ps": 14, "percent_of_heat": 2.7}], "heat_capacity_weighted_anharmonic_linewidth_percent_of_frequency": 2.4, "cubic_forces_at_classical_thermal_displacements_percent_of_harmonic": 17, "four_phonon_percent_of_heat_carrying_phonons_scattering": 7, "tunnelling_percent_of_conductivity": 19}, "ground_state": {"method": "r²SCAN", "program": "dft", "energy_above_hull_meV_per_atom": 0, "magnetic_order": "antiferromagnetic", "kind_of_order_is_decided_in_this_method": false}, "notes_on_the_results": {"notes": ["The conductivity would be 6% higher without four-phonon scattering, and unchanged in the relaxation-time approximation.", "Our own correction for the longest sound waves, which phono3py's mesh samples poorly, gives 15% of the conductivity.", "The grains' walls are taken to scatter every phonon. The conductivity in grains includes 0.62 W/(m K) of tunnelling, which was calculated again with the walls' scattering added to the modes' widths. The values by axis within one grain include tunnelling.", "Tunnelling isn't calculated again for the mean values without four-phonon scattering and with one isotope of each element, but is held at 0.62 W/(m K).", "By the fitted force constants, the lowest optical mode at Γ is 67 cm⁻¹, moving the atoms mostly along c, with 69% of its kinetic energy on Gd, 15% on Ge and 15% on O; and the lowest mode of the waves that double the cell, at q = (1/2, 0, 0), is 39 cm⁻¹, moving the atoms mostly along c, with 63% of its kinetic energy on Gd, 21% on O and 12% on Ge. Under 40 cm⁻¹ the fit can be off by tens of cm⁻¹, and can hide a weak instability. A mode can be low because its atoms are heavy, so these shares needn't show which atom is held most loosely.", "A separate calculation of its harmonic spectrum, by frozen waves, found no imaginary mode at its own wavevectors.", "The remaining notes are on the crystal's structure and ground state.", "The magnetic order is undecided, since the lowest states are too close to rank with confidence.", "The gap depends on the order: in r²SCAN and on the same k-points, another state, with a net moment of 3.5 μB per formula unit, has a gap that is 0.06 eV narrower."]}, "run_times": {"this_property": ["Drawing of randomly displaced supercells: 4 s on 4 vCPUs (AMD EPYC).", "r²SCAN single point, 40 runs (spin-polarised): from 34 s (156 atoms, 2 k-points) to 3.9 min (260 atoms, 4 k-points) on 16 vCPUs (AMD EPYC), summing to 55 min.", "PBEsol single point (52 atoms, 16 k-points, spin-polarised): 48 s on 4 vCPUs (AMD EPYC).", "PBEsol single point (52 atoms, 72 k-points, spin-polarised): 50 s on 16 vCPUs (AMD EPYC).", "PBEsol relaxation (52 atoms, 16 k-points, spin-polarised, 7 steps): 40 s on 16 vCPUs (AMD EPYC).", "PBEsol single point with band energies, 3 runs (52 atoms, 72 k-points, spin-polarised): from 51 s (bands at 8 k-points) to 1.7 min (bands at 60 k-points) on 16 vCPUs (AMD EPYC), summing to 4.0 min.", "PBEsol DFPT permittivity and Born charges with their ground state (52 atoms, 16 k-points, further k-points of its own for the field's response, spin-polarised): 99 s on 16 vCPUs (AMD EPYC).", "phono3py and FourPhonon, phonon Boltzmann transport with three-phonon scattering and randomly sampled four-phonon processes, after a fit of force constants to given forces (52 atoms, 81 three-phonon q-points): 13 min on 16 vCPUs (Intel Xeon).", "Together these used 20 vCPU-hours."]}}